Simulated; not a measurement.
{"formula": "Ag2HgGeSeS3", "space_group": "Cm", "property": "dielectric response", "method": {"name": "r²SCAN perturbation theory, at 0 K", "program": "dft"}, "notes": ["In our tests on crystals that have gaps under 1.5 eV and no Pb or Bi, the electronic permittivity was up to 40% off.", "The indices and the reflectance, at normal incidence, hold well below the gap and above the vibrations, and the polarisability is by Clausius and Mossotti's relation. A single permittivity is a mean over directions, and the single index and the reflectance follow from the mean electronic permittivity. The principal indices are listed lowest first, and the birefringence is their spread.", "Tensors have x along a and y in the plane of a and b, and a Born tensor is that of the atom at its site's listed position, with a row for each direction of the field. An element's sites are numbered in the structure's order.", "The listed frequencies are harmonic, at Γ and transverse, with each degenerate set given once. Stability away from Γ wasn't calculated.", "The static permittivity is for a cell that keeps its shape, so it leaves out any part from a piezoelectric strain.", "The remaining notes are on the crystal's structure and ground state.", "The ground state's two gaps alone don't show whether spin–orbit coupling has inverted the bands.", "r²SCAN puts Cu's and Ag's filled d levels too high, so such a compound's gap is typically 0.6 to 1.1 eV too narrow, and can close."], "caution": "Some of these results are doubtful; see the notes after them.", "structure": {"cell": {"a": 8.126, "b": 7.978, "c": 7.123, "beta": 124.17}, "sites": [["Ag", "4b", 0, 0.2253, 0], ["Hg", "2a", 0.4688, 0, 0.4895], ["Ge", "2a", 0.9711, 0, 0.4808], ["Se", "2a", 0.3238, 0, 0.7404], ["S", "2a", 0.8569, 0, 0.7018], ["S", "4b", 0.369, 0.2762, 0.2513]], "relaxed_in": "r²SCAN", "starting_structure": "a calculated one from the Open Quantum Materials Database"}, "values": {"static_permittivity": 14.8, "electronic_permittivity": 8.5, "ionic_permittivity": 6.3, "refractive_index": 2.92, "principal_refractive_indices": [2.854, 2.904, 2.986], "birefringence": 0.132, "reflectance_below_the_gap": 0.239, "electronic_polarisability_Å3_per_formula_unit": 32.6, "static_permittivity_tensor": [[16.0, 0, 0.8], [0, 17.0, 0], [0.8, 0, 11.4]], "electronic_permittivity_tensor": [[8.89, 0, 0.14], [0, 8.44, 0], [0.14, 0, 8.17]], "born_charges_e": [{"site": "Ag", "mean": 1.19, "tensor": [[1.17, 0.15, -0.01], [-0.16, 1.12, -0.01], [0.04, -0.05, 1.27]]}, {"site": "Hg", "mean": 2.75, "tensor": [[3.23, 0, -0.12], [0, 3.12, 0], [0.02, 0, 1.89]]}, {"site": "Ge", "mean": 2.93, "tensor": [[3.2, 0, 0.12], [0, 3.14, 0], [-0.21, 0, 2.44]]}, {"site": "Se", "mean": -1.76, "tensor": [[-2.74, 0, -0.41], [0, -0.95, 0], [-0.21, 0, -1.59]]}, {"site": "S1", "mean": -2.06, "tensor": [[-3.36, 0, 0.56], [0, -1.21, 0], [0.26, 0, -1.62]]}, {"site": "S2", "mean": -2.11, "tensor": [[-1.33, -0.12, -0.06], [0, -3.18, -0.5], [0.03, -0.28, -1.83]]}], "infrared_active_frequencies_cm-1": [19, 25, 42, 43, 57, 63, 108, 109, 127, 153, 172, 214, 220, 225, 232, 253, 259, 263, 343, 345, 367], "permittivity_that_each_adds": [0.59, 0.74, 0.31, 0.37, 0.12, 0.15, 0.58, 0.96, 0.54, 0.0, 0.09, 0.2, 0.23, 0.19, 0.08, 0.24, 0.14, 0.03, 0.14, 0.37, 0.23], "other_optical_frequencies_cm-1": [], "highest_polar_longitudinal_frequency_cm-1": 384}, "ground_state": {"method": "r²SCAN", "program": "dft", "energy_above_hull_meV_per_atom": 14, "magnetic_order": "none"}, "notes_on_the_results": {"notes": ["The k-mesh may be coarse for the vibrations. It wasn't refined further, since a small error in their forces would change the static permittivity by under 4%.", "The least direct gap is only 0.43 eV in r²SCAN, whose gaps are usually too narrow, so the electronic permittivity and the figures that follow from it may be too large. In our tests r²SCAN's ε∞ was 7% above measurement in GaAs, but 29% in Cu₂O, whose band edge has d states.", "Of the 6.30 that the ions add to the mean permittivity, 0.96 comes from the vibration at 109 cm⁻¹ (kinetic energy 32% Ag, 19% Se, 17% Ge, 17% S and 14% Hg), 0.74 from that at 25 cm⁻¹ (47% Ag and 41% Hg) and 0.59 from that at 19 cm⁻¹ (46% Hg and 41% Ag). The polar vibrations' mean frequency, weighted by what each adds and taken over inverse squares, is 42 cm⁻¹.", "The lowest optical vibration's kinetic energy is 46% Hg and 41% Ag, and the highest one's 67% S and 32% Ge.", "The lowest frequency is too near zero to tell whether the crystal would distort, since for such a vibration a real one under 20 cm⁻¹ can't be told from an imaginary one.", "Spin–orbit coupling may invert the bands, and these values, which leave it out, could then be far off."], "on_the_method": {"known_error": "In our tests against measurements, in r²SCAN, electronic permittivities over 5, in transition metals' compounds, were typically 16% too high (12 crystals), and static ones under 20 in those compounds were 13% off (10, mostly measured at room temperature)."}}, "run_times": {"this_property": ["r²SCAN DFPT Γ-point phonons, permittivity and Born charges with their ground state (8 atoms, 200 k-points, further k-points of its own for the field's response): 87 s on 16 vCPUs (AMD EPYC)."]}}